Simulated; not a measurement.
{"formula": "PdF2", "space_group": "P4_2/mnm", "property": "magnetic ordering temperature, exchange couplings and magnons", "method": {"name": "r²SCAN fit to collinear orders' energies, with a classical Monte Carlo", "program": "The DFT code and UppASD 6.0.2", "known_error": "On insulators in our tests, it came within a quarter of the measured ordering temperature for 8 of 17, and was mostly too high."}, "notes": ["The couplings are from the energies of collinear orders, with the relaxed crystal held. 25 runs were made, in cells of up to 24 atoms. The k-meshes have 32 to 175 points.", "The magnons are from linear spin-wave theory without anisotropy.", "The Curie–Weiss temperature is much rougher than an ordering temperature, and can have the wrong sign where couplings compete.", "A coupling's neighbours are the number of such pairs that an atom of its first site has, on average.", "With the same couplings, quantum spins S would have mean-field and Curie–Weiss temperatures (S + 1)/S times as large as these classical ones.", "The remaining notes are on the crystal's structure and ground state.", "r²SCAN can choose the wrong magnetic order, or give one to a crystal that really has none."], "caution": "The crystal's structure or ground state is in some doubt; see the notes after the results.", "values": {"neel_temperature_K": 301, "mean_field_temperature_K": 419, "curie_weiss_temperature_K": -589, "model_keeps_the_order": true, "magnon_bandwidth_meV": 125, "fastest_magnon_speed_km_per_s": 46, "slowest_magnon_speed_km_per_s": 22, "mean_spins_with_what_they_induce_μB": {"Pd": 2.0}, "chief_couplings": [{"pair": "Pd–Pd", "distance_Å": 3.35, "neighbours": 2, "spins": "parallel", "J_meV": -7.7}, {"pair": "Pd–Pd", "distance_Å": 3.92, "neighbours": 8, "spins": "opposed", "J_meV": -16.3}, {"pair": "Pd–Pd", "distance_Å": 6.03, "neighbours": 8, "spins": "parallel", "J_meV": -0.36}, {"pair": "Pd–Pd", "distance_Å": 7.1, "neighbours": 2, "spins": "parallel", "J_meV": -1.8}]}, "measured": ["Measured: Néel temperature 217 K (rutile)."], "structure": {"cell": {"a": 5.018, "c": 3.347}, "sites": [["Pd", "2a", 0, 0, 0], ["F", "4f", 0.3029, 0.3029, 0]], "relaxed_in": "r²SCAN", "starting_structure": "a measured one from the Crystallography Open Database"}, "ground_state": {"method": "r²SCAN", "program": "dft", "energy_above_hull_meV_per_atom": 0, "magnetic_order": "antiferromagnetic"}, "notes_on_the_results": {"notes": ["They are fitted to E = −Σ J e·e over pairs of unit vectors, so a positive J favours parallel spins. There are 8 couplings, out to 7.1 Å, which take in those of longer bonds. Of the couplings, 4 are too small to tell from none, and taken as none. The fit misses the energies by 0.85 meV per spin, where those energies span 130 meV per spin.", "All of one atom's couplings add up to: Pd +108 meV. In such a sum each counts as positive where it favours this order. In the model, parallel spins lie 130 meV per spin above this order, with the structure held.", "In the model this order is stable against every small turn, so no spiral, canting or other order lies lower.", "The remaining notes are on the crystal's structure and ground state.", "Without a U, the gap in r²SCAN of a compound with moments on an open d shell can be several times too narrow."]}, "run_times": {"this_property": ["r²SCAN single point, 21 runs (spin-polarised): from 5 s (6 atoms, 175 k-points) to 58 s (24 atoms, 36 k-points) on 4 vCPUs (AMD EPYC), summing to 7.1 min.", "r²SCAN single point, 4 runs (24 atoms, 32 k-points, spin-polarised): 13 to 32 s each on 16 vCPUs, summing to 89 s.", "UppASD, classical Heisenberg Monte Carlo temperature scan with the model's ground state and spin waves (2 spins and 20 couplings per cell, supercells of some thousands of spins): 17 s on 16 vCPUs (Intel Xeon).", "Together these used 57 vCPU-minutes."]}}